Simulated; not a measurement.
{"formula": "MnFe", "space_group": "Pmma", "property": "magnetic ordering temperature, exchange couplings and magnons", "method": {"name": "r²SCAN linear response, with a classical Monte Carlo", "program": "The DFT code and UppASD 6.0.2"}, "notes": ["The spins are turned slightly, with all the electrons free to relax, and the energy is mapped on E = −Σ J e·e over pairs of unit vectors, so a positive J favours parallel spins.", "The model leaves out anisotropy, which can hold a collinear order against a small gain.", "The Curie–Weiss temperature is much rougher than an ordering temperature, and can have the wrong sign where couplings compete.", "A coupling's neighbours are the number of such pairs that an atom of its first site has, on average.", "The remaining notes are on the crystal's structure and ground state.", "r²SCAN puts the magnetic metals Cr, Fe and Co too low in energy beside many of their compounds, so one that has been made can seem unstable, most of all where that element is among its competing phases.", "r²SCAN can give a metal moments that are too large, or that the real one lacks, and can choose the wrong order.", "r²SCAN's large moments on Mn made several metals' volumes over 5% too large in our tests."], "caution": "Some of these results are doubtful; see the notes after them.", "values": {"neel_temperature_K": null, "mean_field_temperature_K": null, "curie_weiss_temperature_K": 512, "model_keeps_the_order": false, "magnon_bandwidth_meV": null, "mean_spins_with_what_they_induce_μB": {"Mn": 3.63, "Fe": 2.75}, "chief_couplings": [{"pair": "Fe–Fe", "distance_Å": 2.47, "neighbours": 2, "spins": "parallel", "J_meV": 63.3}, {"pair": "Fe–Fe", "distance_Å": 2.67, "neighbours": 2, "spins": "parallel", "J_meV": 59.1}, {"pair": "Mn–Mn", "distance_Å": 2.55, "neighbours": 2, "spins": "opposed", "J_meV": -28.1}, {"pair": "Mn–Mn", "distance_Å": 2.67, "neighbours": 2, "spins": "parallel", "J_meV": -46.0}, {"pair": "Mn–Mn", "distance_Å": 3.69, "neighbours": 4, "spins": "opposed", "J_meV": 22.3}, {"pair": "Mn–Mn", "distance_Å": 4.75, "neighbours": 4, "spins": "parallel", "J_meV": -21.1}, {"pair": "Mn–Fe", "distance_Å": 2.63, "neighbours": 2, "spins": "parallel", "J_meV": 20.9}, {"pair": "Mn–Fe", "distance_Å": 2.72, "neighbours": 4, "spins": "parallel", "J_meV": 36.2}]}, "structure": {"cell": {"a": 4.276, "b": 2.666, "c": 4.684}, "sites": [["Mn", "2e", 0.25, 0, 0.1477], ["Fe", "2f", 0.25, 0.5, 0.632]], "relaxed_in": "r²SCAN", "starting_structure": "a calculated one from the Open Quantum Materials Database"}, "ground_state": {"method": "r²SCAN", "program": "dft", "energy_above_hull_meV_per_atom": 138, "magnetic_order": "antiferromagnetic"}, "notes_on_the_results": {"notes": ["In this calculation it is a metal.", "All of one atom's couplings add up to: Mn −32.6, Fe +467 meV. In such a sum each counts as positive where it favours this order. The model fades them out between 12 and 24 Å, and each sum is of the faded ones, though the chief couplings are given whole. In the model, parallel spins lie 9.2 meV per spin above this order, with the structure held.", "Cooled in UppASD, the model ends in a spiral or canted state, 82 meV per spin below this order. That gain is 43.1% of the cooled state's energy. In that state the Mn–Mn pairs at 2.67 Å that are parallel in this order have a mean cosine of −0.90, and the Mn–Fe pairs at 2.72 Å that are parallel in this order have a mean cosine of +0.23.", "In a classical Monte Carlo (UppASD) the cooled state orders at 1140 K, against 1520 K in mean field. Since that state isn't the collinear order that was calculated, neither of its temperatures is given as a value. Couplings from small turns may not hold so far from the calculated order, so they suggest only that turning some spins would lower it.", "The response is on a k-mesh of 1,000 points, with a smearing of 0.1 eV.", "A metal's distant couplings converge slowly. In our test on 142 metals of up to 16 atoms, by the force theorem, a k-mesh 1.5 times as fine, with the couplings faded out by 36 Å, changed the mean-field temperature by a median 1%. It changed those stiffnesses and magnon speeds that we would give as values by a median 3%, and one in ten by over 14%, and it reversed the order's stability against small turns in 9 of the metals.", "The remaining notes are on the crystal's structure and ground state.", "Against the structure on which the magnetic orders were first compared, the lowest one's relaxation strains the crystal by up to 2.9% and shifts atoms by up to 0.11 Å."]}, "run_times": {"this_property": ["r²SCAN single point (8 atoms, 140 k-points, spin-polarised, light settings): 17 s on 4 vCPUs (Intel Xeon).", "r²SCAN single point with exchange couplings (8 atoms, 1,000 k-points, spin-polarised): 22 min on 8 vCPUs (Intel Xeon).", "UppASD, classical Heisenberg Monte Carlo temperature scan with the model's ground state (8 spins and 17,432 couplings per cell, supercells of some thousands of spins): 26 min on 4 vCPUs (AMD EPYC).", "Together these used 4.7 vCPU-hours."]}}